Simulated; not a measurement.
{"formula": "C22H34CoN2O20Zn", "space_group": "P-1", "property": "magnetic ordering temperature, exchange couplings and magnons", "method": {"name": "r²SCAN+U+rVV10 (U = 2.3 eV on Co) fit to collinear orders' energies, with a classical Monte Carlo", "program": "The DFT code and UppASD 6.0.2", "known_error": "On oxides and fluorides with a U it was mostly too low, and came within a quarter of the measured ordering temperature for 7 of 9 in our first test but only 1 of 11 in a second, where it gave 0.1 to 2 times the measured one, and it was far too high for a ferromagnetic iodide."}, "notes": ["These values belong to the calculated collinear order, which may well not be the real one, and another order would have others.", "The couplings are from the energies of collinear orders, with the relaxed crystal held. 12 runs were made, in cells of up to 160 atoms. The k-meshes have 8 points.", "The remaining notes are on the crystal's structure and ground state.", "In our tests on oxides, the gap in r²SCAN with a U missed measured ones by 0.5 eV on average, and was about as often too wide as too narrow.", "r²SCAN+U+rVV10 can choose the wrong magnetic order, or give one to a crystal that really has none."], "caution": "The crystal's structure or ground state is in some doubt; see the notes after the results.", "values": {"curie_temperature_K": null}, "structure": {"cell": {"a": 7.009, "b": 10.473, "c": 10.41, "alpha": 111.1, "beta": 90.11, "gamma": 102.24}, "sites": [["N", "2i", 0.0189, 0.0188, 0.6435], ["H", "2i", 0.0404, 1.0059, 0.2745], ["H", "2i", 0.0883, 0.1899, 0.4916], ["H", "2i", 0.0857, 0.3238, 0.8329], ["H", "2i", 0.1346, 0.8215, 0.3277], ["H", "2i", 0.156, 0.0893, 0.6787], ["H", "2i", 0.1583, 0.85, 0.5763], ["H", "2i", 0.1632, 0.8074, 0.7957], ["H", "2i", 0.2633, 0.9942, 0.4335], ["H", "2i", 0.2635, 0.4049, 0.3325], ["H", "2i", 0.2676, 0.146, 0.1817], ["H", "2i", 0.2895, 0.9653, 0.8325], ["H", "2i", 0.3189, 0.398, 0.4757], ["H", "2i", 0.3255, -0.0036, 0.1524], ["H", "2i", 0.33, 0.7644, 0.9448], ["H", "2i", 0.4095, 0.5604, 0.2243], ["H", "2i", 0.4377, 0.2701, 0.5904], ["H", "2i", 0.4281, 0.6317, 0.4734], ["Zn", "1a", 0, 0, 0], ["Co", "1g", 0, 0.5, 0.5], ["C", "2i", 0.05, 0.8885, 0.5341], ["C", "2i", 0.1215, 0.919, 0.4091], ["C", "2i", 0.1201, 0.5301, 0.7358], ["C", "2i", 0.1664, 0.423, 0.9066], ["C", "2i", 0.1977, 0.5426, 0.8736], ["C", "2i", 0.207, 0.2975, 0.064], ["C", "2i", 0.2392, 0.4292, 0.0335], ["C", "2i", 0.3019, 0.6705, 0.9694], ["C", "2i", 0.346, 0.5566, 0.1278], ["C", "2i", 0.3771, 0.6779, 0.0966], ["C", "2i", 0.4937, 0.1867, 0.8082], ["O", "2i", 0.0239, 0.4125, 0.6524], ["O", "2i", 0.1095, 0.1863, 0.9725], ["O", "2i", 0.1505, 0.6359, 0.6993], ["O", "2i", 0.161, 0.9074, 0.8389], ["O", "2i", 0.216, 0.0441, 0.1622], ["O", "2i", 0.2599, 0.4541, 0.4338], ["O", "2i", 0.2807, 0.304, 0.1778], ["O", "2i", 0.3893, 0.1895, 0.7105], ["O", "2i", 0.4499, 0.2974, 0.5095], ["O", "2i", 0.4913, 0.0773, 0.8337]], "relaxed_in": "r²SCAN+U+rVV10 (U = 2.3 eV on Co)", "starting_structure": "a measured one from the Crystallography Open Database"}, "ground_state": {"method": "r²SCAN+U+rVV10", "program": "dft", "energy_above_hull_meV_per_atom": 106, "magnetic_order": "ferromagnetic", "kind_of_order_is_decided_in_this_method": false}, "notes_on_the_results": {"notes": ["They are fitted to E = −Σ J e·e over pairs of unit vectors, so a positive J favours parallel spins. There are 3 couplings, out to 10.5 Å, which take in those of longer bonds. Of the couplings, 2 are too small to tell from none, and taken as none. The fit misses the energies by 0.00 meV per spin, where those energies span 0.02 meV per spin. The spins are Co 3.0 μB, by the orders' net moments.", "No coupling reaches 0.01 meV, so its spins are as good as free, and there are no values.", "The remaining notes are on the crystal's structure and ground state.", "Its volume ends 5% smaller than in the measured structure from which it began. The calculation leaves out thermal and zero-point expansion.", "The magnetic order is undecided, since the lowest states are too close to rank with confidence. The spins lie 7.0 Å or more apart and hardly couple, so they would be paramagnetic at all but the lowest temperatures."]}, "run_times": {"this_property": ["r²SCAN+U+rVV10 single point, 12 runs (160 atoms, 8 k-points, spin-polarised): 34 to 48 s each on 16 vCPUs (AMD EPYC), summing to 8.2 min."]}}